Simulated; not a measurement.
{"formula": "Fe3Co5", "space_group": "P4/mmm", "property": "electric field gradients and quadrupole couplings", "method": {"name": "r²SCAN", "program": "dft", "known_error": "In our tests on 74 crystals, none a known magnet or with a U, 83 quadrupole couplings lay typically 10% from the measured ones, but small ones can be far off, and in four salts with nearly degenerate d orbitals Fe's Mössbauer splittings were mostly 1.6 to 3 times too large."}, "notes": ["The gradients are for atoms at rest. Vzz is the tensor's principal value of largest size. A coupling is the size of eQVzz/h, for the isotope's tabulated quadrupole moment Q (Stone, IAEA, INDC(NDS)-0833, 2021). A site's number counts its element's sites in the structure's order.", "The gradients are those of the magnetic state, whose order, uneven filling of the orbitals or slight distortion can give a site a gradient or an asymmetry that the structure's symmetry forbids. Where it makes a site's atoms differ, the largest is given. An NQR line leaves out the hyperfine field of that order, which would split it.", "The remaining notes are on the crystal's structure and ground state.", "r²SCAN puts the magnetic metals Cr, Fe and Co too low in energy beside many of their compounds, so one that has been made can seem unstable, most of all where that element is among its competing phases.", "r²SCAN can give a metal moments that are too large, or that the real one lacks, and can choose the wrong order."], "caution": "Some of these results are doubtful; see the notes after them.", "structure": {"cell": {"a": 5.65, "c": 2.832}, "sites": [["Fe", "1a", 0, 0, 0], ["Fe", "2f", 0, 0.5, 0], ["Co", "1c", 0.5, 0.5, 0], ["Co", "4k", 0.2507, 0.2507, 0.5]], "relaxed_in": "r²SCAN", "starting_structure": "a calculated one from the Alexandria database"}, "values": {"sites": {"Fe1": {"Vzz_1e21_V_per_m2": 0.05, "asymmetry": 0.0}, "Fe2": {"Vzz_1e21_V_per_m2": 0.8, "asymmetry": 0.64}, "Co1": {"Vzz_1e21_V_per_m2": 0.62, "asymmetry": 0.0, "Vzz_axis": "along c", "isotope": "59Co", "quadrupole_coupling_size_MHz": 6.27, "highest_NQR_line_MHz": 1.34}, "Co2": {"Vzz_1e21_V_per_m2": 0.92, "asymmetry": 0.44, "Vzz_axis": "at right angles to c", "isotope": "59Co", "quadrupole_coupling_size_MHz": 9.38, "highest_NQR_line_MHz": 1.97}}}, "ground_state": {"method": "r²SCAN", "program": "dft", "energy_above_hull_meV_per_atom": 17, "magnetic_order": "ferromagnetic"}, "notes_on_the_results": {"notes": ["By Löwdin's projections, Co1's d orbitals hold 7.70 electrons, and dxy + dx²−y² − (dxz + dyz)/2 − dz² is +0.01, with z along the axis of Vzz; Co2's d orbitals hold 7.76 electrons, and dxy + dx²−y² − (dxz + dyz)/2 − dz² is +0.04, with z along the axis of Vzz. These counts move charge from anions to cations, so they compare only between sites with like neighbours, and to about 0.03 electron. A positive imbalance makes Vzz more positive, but uneven p orbitals, which aren't counted, often outweigh it.", "At Fe1 and Fe2, a coarser mesh of k-points may change the gradient by up to a quarter, or by 0.04 × 10²¹ V/m² where it is small."]}, "run_times": {"this_property": ["r²SCAN single point with electric field gradients, 2 runs (8 atoms, spin-polarised): 49 s (1,920 k-points) and 1.8 min (4,320 k-points) on 16 vCPUs (AMD EPYC).", "r²SCAN single point (8 atoms, 980 k-points, spin-polarised): 77 s on 4 vCPUs (AMD EPYC).", "Together these used 46 vCPU-minutes."]}}